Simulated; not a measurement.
{"formula": "Ta2CrFe", "space_group": "Cmcm", "property": "magnetic ground state among collinear orders", "method": {"name": "r²SCAN", "program": "dft", "known_error": "On metals of V to Ni other than oxides and halides in our tests, it told rightly whether a magnet has a net moment or is an antiferromagnet in 82 of 96, made strong magnets' net moments 14% too large on average, and gave moments to 13 of 22 that have no magnetic order. Its competing phases and elements may have used any of our builds. Put on one zero, their energies agreed within 0.13 meV per atom in nine of ten, but about one magnetic run in fifty ended in another state."}, "notes": ["The moments are spins alone, and a site's is that within a sphere whose radius is about 0.4 of its atom's shortest bond.", "The values with spin–orbit coupling rest on a further run, with no atom moved and the spins started along c. All the others leave it out.", "The polarisation is averaged over about 0.1 eV.", "Moments that are too large can reverse the polarisation's sign, as they do in iron.", "r²SCAN puts the magnetic metals Cr, Fe and Co too low in energy beside many of their compounds, so one that has been made can seem unstable, most of all where that element is among its competing phases.", "In our tests r²SCAN made most magnetic metals' net moments too large, a few by over half. A weak moment can be several times too large, and even a large one may not be real."], "caution": "Some of these results are doubtful; see the notes after them.", "values": {"magnetic_order": "ferrimagnetic", "kind_of_order_is_decided_in_this_method": true, "net_moment_μB_per_formula_unit": 1.2, "magnetisation_T": 0.24, "site_moments_μB": {"Ta": -0.09, "Cr": [1.55, -1.68], "Fe": 1.64}, "spin_polarisation_at_fermi_level_percent": 12, "with_spin_orbit": {"sizes_of_spin_moments_μB": {"Cr": {"from": 1.55, "to": 1.67}, "Fe": 1.64}, "net_spin_moment_μB_per_formula_unit": 1.19}, "without_it_on_the_same_k_points": {"sizes_of_spin_moments_μB": {"Cr": {"from": 1.56, "to": 1.68}, "Fe": 1.65}, "net_spin_moment_μB_per_formula_unit": 1.2}, "list_of_orders": [{"order": "the ground state's order (spins opposed in all of the Cr–Cr pairs at 2.38 Å, half of the Cr–Fe pairs at 2.39 Å, none of the Fe–Fe pairs at 3.14 Å, half of the Cr–Fe pairs at 4.28 Å and none of the Fe–Fe pairs at 4.77 Å)", "energy_meV_per_magnetic_atom": -12.2}, {"order": "spins opposed in none of the Cr–Cr pairs at 2.38 Å, none of the Cr–Fe pairs at 2.39 Å, none of the Fe–Fe pairs at 3.14 Å, 2/3 of the Cr–Fe pairs at 4.28 Å and half of the Fe–Fe pairs at 4.77 Å (0.2 μB on Cr)", "energy_meV_per_magnetic_atom": -3.3}, {"order": "parallel spins (0.2 μB on Cr)", "energy_meV_per_magnetic_atom": 0}]}, "structure": {"cell": {"a": 7.987, "b": 6.186, "c": 4.8}, "sites": [["Ta", "8g", 0.1953, 0.3522, 0.25], ["Cr", "4a", 0, 0, 0], ["Fe", "4c", 0, 0.6593, 0.25]], "relaxed_in": "r²SCAN", "starting_structure": "a calculated one from the Open Quantum Materials Database"}, "ground_state": {"method": "r²SCAN", "program": "dft", "energy_above_hull_meV_per_atom": 142}, "notes_on_the_results": {"notes": ["By their coarse meshes of k-points, the list's energies can be several meV off.", "Another structure of this formula, one from the Materials Project in space group Fm-3m, lies 88 meV per atom below the crystal.", "Spins are opposed in all of the Cr–Cr pairs at 2.40 Å and in half of the Cr–Fe pairs at 2.43 Å.", "This is the lowest state found from 18 collinear starts. The list's distances and energies, per Cr or Fe atom, are from rougher runs with fewer k-points, on the structure relaxed from parallel spins. With the two compared states relaxed and with the full k-points, this state lies 18.5 meV per Cr or Fe atom below parallel spins. The list leaves out further states, from +4.9 up.", "In its magnetic order, a distortion strains the crystal by up to 0.6% and shifts atoms by up to 0.01 Å, which is averaged out in the structure that is given."]}}